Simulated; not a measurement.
{"formula": "Y2PSe", "space_group": "Pmmn", "property": "Bader charges", "method": {"name": "r²SCAN, with Bader's analysis of the density", "program": "our DFT code", "known_error": "In our tests on over 100 crystals, our DFT code's and VASP's mean charges of an element differed by 0.01 e in the median, and by about 0.3 e at most, in perchlorates, where our DFT code's match a calculation with all the electrons."}, "notes": ["A Bader charge is not an oxidation state: in a salt it's usually smaller, and in an alloy it also counts how the atoms share the space.", "Our own script averages the atoms' charges, and gives any maximum of the density on a bond between two like atoms of a non-metal or metalloid to those atoms.", "Electrons between the atoms, as in an electride, count as an atom's unless the density has a maximum there."], "structure": {"origin_choice": 2, "cell": {"a": 4.029, "b": 5.705, "c": 8.162}, "sites": [["Y", "2a", 0.25, 0.25, 0.1107], ["Y", "2a", 0.25, 0.25, 0.6468], ["P", "2b", 0.25, 0.75, 0.125], ["Se", "2b", 0.25, 0.75, 0.6201]], "relaxed_in": "r²SCAN", "starting_structure": "a calculated one from the Alexandria database"}, "values": {"mean_charges_e": {"Y": 1.78, "P": -2.05, "Se": -1.52}, "mean_basin_volumes_Å3": {"Y": 15.5, "P": 30.9, "Se": 31.8}}, "ground_state": {"method": "r²SCAN", "program": "our DFT code", "energy_above_hull_meV_per_atom": 10, "magnetic_order": "none"}, "notes_on_the_results": {"notes": ["The remaining notes are on the crystal's structure and ground state.", "The crystal lies 10 meV per atom above another structure of this formula, one built by analogy with a form of Y₂PS, in space group R-3m."]}, "run_times": {"this_property": ["Our DFT code, r²SCAN single point with Bader charges (8 atoms, 490 k-points): 21 s on 4 vCPUs (AMD EPYC)."]}}